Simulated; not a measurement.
{"formula": "CuScHfS4", "space_group": "Imma", "property": "point defect", "of": {"defect": "Hf vacancy"}, "method": {"name": "HSE06 supercell at one k-point, with the atoms held where r²SCAN left them after a search in PBEsol, and corrected for its size", "program": "VASP 6.6.1, with our DFT code for the band gap and the permittivities, and pydefect 0.10.1 for the correction"}, "notes": ["Charges from +2 to −4 were calculated, in a supercell of 56 atoms whose images lie 10.4 Å apart. There, at one mean-value k-point, away from Γ, VASP relaxed 39 defect structures with PBEsol, and then, with r²SCAN, the best at each charge that the defect held. A relaxation stops, often at its first step in the second functional, once it is predicted to gain under 4 meV more in the first or 8 meV in the second, and that gain is counted. One that runs out of steps may have up to 50 meV left. The size correction (after Kumagai and Oba) uses a static permittivity of 18 to 27 by axis, from our DFT code's perturbation theory with r²SCAN. That functional gives this crystal a direct gap of only 0.18 eV, so the permittivity is a rough one, from a coarse k-mesh that avoids the points of high symmetry.", "VASP then ran HSE06 on six of the defect's structures and on the perfect cell, with the atoms held. Those are the states that were stable in r²SCAN or might become so, and the hybrid hasn't tested any other charge. The valence-band top is the perfect cell's highest level, moved by r²SCAN's step from its k-point to the true top, and the gap of 0.9 eV is HSE06's by our DFT code. These values leave out spin–orbit coupling, which hardly changes the ground state's gap.", "Only the nearest neighbours are listed, so longer bonds may be left out.", "The remaining notes are on the crystal's structure and ground state.", "r²SCAN puts Cu's and Ag's filled d levels too high, so such a compound's gap is typically 0.6 to 1.1 eV too narrow, and can close."], "caution": "Some of these results are doubtful; see the notes after them.", "structure": {"cell": {"a": 7.343, "b": 7.343, "c": 10.401}, "sites": [["Cu", "4e", 0, 0.25, 0.6202], ["Sc", "4a", 0, 0, 0], ["Hf", "4c", 0.25, 0.25, 0.25], ["S", "8h", 0, 0.0076, 0.2493], ["S", "8i", 0.2442, 0.25, 0.0066]], "relaxed_in": "r²SCAN", "starting_structure": "a calculated one from the Alexandria database"}, "values": {"host_band_gap_eV": 0.9, "further_charges_may_be_stable": true}, "ground_state": {"method": "r²SCAN", "program": "our DFT code", "energy_above_hull_meV_per_atom": 0, "magnetic_order": "none"}, "notes_on_the_results": {"notes": ["As the Fermi level rises through the gap, the defect's charge goes from 0 to −4. (0/−4) lies 0.67 eV above the valence-band top and 0.23 eV below the conduction-band bottom. It takes more than one electron at once (negative U), and there the charge −1 lies 0.59 eV higher, −2 lies 0.17 eV higher and −3 lies 0.12 eV higher. No positive state was found to be stable in the gap (though the crossing (+2/0) lies only 0.11 eV inside the valence band).", "Counting from the valence-band top, the study from r²SCAN's energies, in the same gap, has (0/−4) at 0.55 eV.", "At a charge of −4, its 6 nearest S (at first 2.53 to 2.56 Å away) move about 0.1 Å outwards. At a charge of 0, one S atom nearby moves 2.1 Å, into the empty site, and then has 2 S at 2.12 Å.", "At a charge of −2 or above, the vacancy's holes can bond the anions around it in many ways. So further starting structures brought those anions together, or moved one towards the empty site. The most promising new structures, if any, were also relaxed in r²SCAN, and count where it finds them clearly lower. A still lower one isn't ruled out. That near the conduction-band bottom, and at so high a charge, (0/−4) may not lie in the gap at all, given the error of the correction for the cell's size.", "The study in r²SCAN has these doubts, which the hybrid hasn't tested. With the Fermi level at the conduction-band bottom, Sc on Hf's site and a distant vacancy of Sc together cost 1.0 eV less, so there this vacancy may turn into such a pair."], "on_the_method": {"known_error": "This sort of defect wasn't checked systematically, but donors' levels deeper than 0.1 eV were 0.3 eV from measured ones on average, and anion vacancies' 0.5 eV."}}, "run_times": {"this_property": ["Our DFT code, r²SCAN single point (14 atoms, 3×3×3 k-mesh): 8 s on 4 vCPUs (Intel Xeon).", "Our DFT code, HSE06 single point, 2 runs (14 atoms, 4×4×4 k-mesh): 56 to 70 s each on 16 vCPUs (Intel Xeon).", "Our DFT code, HSE06 single point with band energies (14 atoms, 4×4×4 k-mesh, bands at 4 k-points): 2.4 min on 16 vCPUs (Intel Xeon).", "Our DFT code, r²SCAN single point with band energies (14 atoms, 4×4×4 k-mesh, bands at 4 k-points): 14 s on 4 vCPUs (Intel Xeon).", "Our DFT code, r²SCAN DFPT permittivity and Born charges with their ground state (14 atoms, 3×3×3 k-mesh): 2.5 min on 16 vCPUs (Intel Xeon).", "Our DFT code, r²SCAN DFPT Γ-point phonons with their ground state (14 atoms, 3×3×3 k-mesh): 11 min on 16 vCPUs (Intel Xeon).", "pydefect, finite-size charge corrections, 41 runs: 1 to 3 s each on 4 vCPUs (AMD EPYC), summing to 90 s.", "Its runs, timed or not, include those on the perfect crystal, and the semilocal search for the defect's structures."]}}